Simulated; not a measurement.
{"step": "CCC(C)CCHCO* → CHCC(C)CC* + CO*", "face": "Ru(10-11)", "about": "Part of a network of reactions for the thermal atomic layer deposition of Ru on itself. The slab was cut from the crystal at rev-vdW-DF2's lattice (a = 2.711, c = 4.276 Å), and is 6.5 Å thick, with its lowest 50% of atoms held. In rev-vdW-DF2 its surface energy is 10% above that of the lowest face that was tried, (0001). In rev-vdW-DF2's tests of this slab with Cl, CO and an adatom, a finer k-mesh than the energies' moved an energy of adsorption by up to 0.02 eV (1.0%), a wider cell (where the site was the same) by 0.008 eV (0.4%), and more held layers by 0.09 eV (4.8%), where the percentages are of those energies' mean size.", "method": "Plane-wave PAW DFT in our DFT code. rev-vdW-DF2 made the structures and vibrations, from starts that learned potentials proposed, and r²SCAN+rVV10, optB88-vdW and RPBE are single points on those structures. optB88-vdW is close kin to rev-vdW-DF2, so their agreement shows little, and RPBE has no dispersion, so it binds large fragments too weakly. A star marks what is adsorbed. Each fragment is alone in its cell on a clean face, where a film that grows is crowded and rough. Energies are electronic, with no zero-point energy unless they say so. The slab is Ru56, with its lowest 28 atoms held, in a cell of 0.93 nm² by 22.5 Å, with a dipole correction. Its k-mesh is 2×2 shifted for structures and 3×3 for energies, which are extrapolated from a Gaussian smearing of 0.2 eV. Each energy had a search for lower electronic states. rev-vdW-DF2's also tested for a magnet, and the other methods have spin only where it found one. Wavenumbers are with the slab held still, so by the reduced mass the stretch of a bond to one of its atoms is too low, by up to about half where that atom is much the lighter. Reactants and products are each at their lowest found, and apart, from runs that aren't among those timed here. Atoms count as bonded within 1.22 times the sum of their covalent radii plus 0.1 Å, and hollows of different stacking aren't told apart.", "search": "The learned potential PET-MAD began 18 scans and 40 guesses with the bonds half made, and refined the lowest, which it also tried at 24 other places. Another learned potential climbed from 32 copies of the lowest tops. DFT tried 2 of the lowest paths, and a lower one may exist. Moves between sites and conformers are taken to be faster than the step. One calculator jumped between all these structures, which is the likely cause of any warning on its trajectory's energy.", "known_errors": ["Against 15 barriers of small molecules on Ru, Rh, Ir and NiAl, derived from measurements (three are those of functionals that match molecular beams, one of them RPBE), the mean absolute error was 0.41 eV (46% of the mean size) in rev-vdW-DF2, 0.50 (55%) in r²SCAN+rVV10, 0.35 (39%) in optB88-vdW and 0.16 (18%) in RPBE. On average rev-vdW-DF2 put the 7 from the gas 0.56 eV (77%) too low, the 5 splittings on the surface 0.29 eV (31%) too low and the 3 recombinations 0.28 eV (22%) too high. In rev-vdW-DF2, 29 differences between them of over 0.2 eV (0.87 on average) were 58% off, and 86% had the right sign. So rev-vdW-DF2 missed our pass mark (0.2 eV and 25%, with differences under 50% off and 85% right in sign). RPBE met it. Trends between faces are barely tested. No measured case had a halogen, a precursor or a large ligand, or was on Mo or a silicide.", "A random 162 steps were searched again on PET-MAD alone, about three times as hard and from another seed. In rev-vdW-DF2 its top was over 0.1 eV lower (about 14% of a typical barrier) in 24, and that much higher in 11. Only 10 of the lower ones were converged saddles that lead to the products, and those were at most 0.5 eV lower.", "As a test of the program alone, VASP made r²SCAN+rVV10 single points on the same structures for 1099 steps of smaller fragments without spin. Its barriers differed from our DFT code's by a mean 0.004 eV (0.6% of their mean size), and by at most 0.03."], "outcome": "The top is a saddle that was converged on DFT's forces, with a negative curvature along its mode. DFT relaxations from its two sides gave the structures before and after it. Those could stop at 0.05 eV/Å, so either may be a shelf and no true minimum.", "top_above_the_reactants_eV": {"rev-vdW-DF2": 0.67, "r²SCAN+rVV10": 0.76, "optB88-vdW": 0.67, "RPBE": 0.26, "range": "0.50 eV, 85% of their mean size (0.09 eV without RPBE)"}, "reaction_energy_eV": {"rev-vdW-DF2": -0.67, "r²SCAN+rVV10": -0.66, "optB88-vdW": -0.67, "RPBE": -0.96, "range": "0.30 eV, 41% of their mean size (0.01 eV without RPBE)", "signs": "agree"}, "rates": {"about": "By transition-state theory, at kT/h over the highest in free energy of the top and the two sides, with no tunnelling, diffusion or count of equivalent paths. Where two fragments meet, a constant is per site, and is to be multiplied by both coverages. The adsorbate's atoms vibrate harmonically on a rigid slab, with imaginary modes and those under 50 cm⁻¹ raised to that, which understates the entropy of what is loosely bound.", "°C": [200, 300, 400], "forward": {"rev-vdW-DF2_zero_point_change_to_the_top_eV": -0.07, "rev-vdW-DF2_prefactor_over_the_top_at_300_°C_per_s": "5.5e+13", "log10_rate_constant_per_s": {"rev-vdW-DF2": [7.2, 8.5, 9.3], "r²SCAN+rVV10": [6.3, 7.6, 8.6], "optB88-vdW": [7.2, 8.4, 9.3], "RPBE": [11.6, 12.0, 12.3], "range": [5.3, 4.4, 3.7], "range_without_RPBE": [0.9, 0.9, 0.7]}}, "backward": {"rev-vdW-DF2_zero_point_change_to_the_top_eV": 0.04, "rev-vdW-DF2_prefactor_over_the_top_at_300_°C_per_s": "2.3e+12", "log10_rate_constant_per_s": {"rev-vdW-DF2": [-2.3, 0.3, 2.0], "r²SCAN+rVV10": [-3.2, -0.5, 1.4], "optB88-vdW": [-2.3, 0.2, 2.0], "RPBE": [-1.0, 1.3, 2.9], "range": [2.2, 1.8, 1.5], "range_without_RPBE": [0.9, 0.8, 0.6]}}}, "in_rev-vdW-DF2": {"apart": {"CCC(C)CCHCO*": "C to 3 Ru (×2); C to 2 Ru (×3); C to 1 Ru (×2); O to 2 Ru", "CHCC(C)CC*": "C to 4 Ru; C to 2 Ru (×3); C to 1 Ru; C to 3 Ru", "CO*": "C to 4 Ru"}, "along_the_path": {"before": {"eV_against_the_top_on_the_structures_mesh": -0.42, "parting_C6–C8_Å": 1.44, "bonded": "C to 4 Ru; C to 2 Ru (×3); C to 1 Ru (×2); C to 3 Ru; O to 1 Ru"}, "top": {"eV_against_the_top_on_the_structures_mesh": 0.0, "parting_C6–C8_Å": 1.6, "bonded": "C to 4 Ru; C to 2 Ru (×3); C to 1 Ru (×2); C to 3 Ru"}, "after": {"eV_against_the_top_on_the_structures_mesh": -1.05, "parting_C6–C8_Å": 2.79, "bonded": "C to 4 Ru; C to 2 Ru (×3); C to 1 Ru; C to 3 Ru (×2)"}}, "at_the_top": {"bonds_to_the_slab_Å": {"C1–Ru(s)": [2.08, 2.11, 2.25, 2.31], "C2–Ru(s)": [2.11, 2.16], "C3–Ru(s)": [2.15], "C4–Ru(s)": [1.94, 2.08, 2.17], "C5–Ru(s)": [2.03, 2.25], "C6–Ru(s)": [2.29, 2.36], "C8–Ru(s)": [1.94]}, "own_bonds_Å": {"C1–C2": 1.41, "C2–C3": 1.48, "C3–C4": 1.45, "C3–C5": 1.51, "C5–C6": 1.43, "C6–H7": 1.1, "C6–C8": 1.6, "C8–O9": 1.19}, "bader_charge_e": -1.72, "bader_charges_e": {"C1": -0.48, "C2": -0.25, "C3": -0.03, "C4": -0.45, "C5": -0.22, "C6": -0.17, "H7": 0.1, "C8": 0.84, "O9": -1.06}, "work_function_eV": {"clean": 5.2, "with_it": 5.4}, "d_band_centre_of_the_bonded_atoms_when_clean_eV": -1.38, "largest_move_of_a_slab_atom_Å": 0.17, "wavenumbers_cm-1": "82i 59 143 268 292 322 356 378 400 422 467 494 506 522 560 593 609 660 816 875 1013 1121 1129 1226 1243 1737 3000", "structure_Å": "C1 0.00 0.00 0.96; C2 0.16 -1.29 1.49; C3 1.46 -1.97 1.70; C4 2.66 -1.29 1.27; C5 1.80 -3.43 1.50; C6 2.98 -4.10 1.97; H7 3.62 -3.72 2.78; C8 2.92 -5.69 2.02; O9 2.69 -6.34 3.00; Ru(s) 1.21 1.28 -0.21; Ru(s) 1.25 -1.43 -0.37; Ru(s) -1.41 -1.53 0.12; Ru(s) -1.41 1.25 0.09; Ru(s) 3.49 -2.82 0.14; Ru(s) 3.55 -0.03 0.09; Ru(s) 1.19 -4.15 -0.30; Ru(s) 3.45 -5.54 0.17"}}, "run_times": ["a search for a fragment's poses with the learned potential PET-MAD (65 atoms): 500 s on 16 vCPUs (AMD EPYC).", "a search for a step's saddles with the learned potential PET-MAD (65 atoms): 842 s on 16 vCPUs (AMD EPYC).", "rev-vdW-DF2 search for a saddle and its ends in our DFT code, with the learned potential PET-MAD choosing the steps (65 atoms): 530 s on 16 vCPUs (AMD EPYC).", "rev-vdW-DF2 relaxation of a slab in our DFT code (56 atoms): 27 s on 16 vCPUs (AMD EPYC).", "rev-vdW-DF2 single point on a slab in our DFT code, with a search for lower electronic states, 3 runs (56 to 65 atoms): 19 to 458 s each on 16 vCPUs (AMD EPYC, Intel Xeon).", "r²SCAN+rVV10 single point on a slab in our DFT code, with a search for lower electronic states, 2 runs (56 to 65 atoms): 134 to 241 s each on 16 vCPUs (AMD EPYC, Intel Xeon).", "optB88-vdW single point on a slab in our DFT code, with a search for lower electronic states, 2 runs (56 to 65 atoms): 37 to 45 s each on 16 vCPUs (AMD EPYC).", "RPBE single point on a slab in our DFT code, with a search for lower electronic states, 2 runs (56 to 65 atoms): 65 to 97 s each on 16 vCPUs (Intel Xeon).", "searches for saddles and their ends with a learned potential, and not DFT (65 atoms): 18 s on one shared H100.", "rev-vdW-DF2 force constants of an adsorbate by finite differences in our DFT code, 2 runs (65 atoms): 394 to 464 s each on 16 vCPUs (AMD EPYC, Intel Xeon)."]}